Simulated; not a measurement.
{"series": "Loss of NEt2 from Mo(NEt2)ₙ as a radical, in the gas", "what_changes": "the number of ligands, n", "about": "These values are gathered from the members' own records, and the series may have further members that aren't given here. A pair of members is compared in the methods that have both. The methods disagree on it if two put it in opposite orders, each by more than any stated margin, and it's otherwise too close to tell if one is within that margin. Signs are counted likewise. A percentage is null where the mean size is within the margin. Agreement between methods doesn't show that they're right.", "quantities": [{"quantity": "the reaction's enthalpy at 298 K, in kJ/mol", "methods_and_checks": ["Single points, in Gaussian bases, on PBE0-D3(BJ) structures, with shared vibrational and spin–orbit terms. CCSD(T) is in a triple-zeta basis, with MP2's correction to quadruple zeta. A member may never have been made. The check that follows covers only the members that are marked as within it. On 30 measured transition metals' bond enthalpies (nearly all to F, Cl or methyl, and none of them to Zr or Hf), ωB97M-V is off by a mean of 18 kJ/mol (4.8%), and passes the marks that were set beforehand."], "members": [{"member": "Mo(NEt2)6", "note": "By the learned potential, Mo(NEt2)6 has a rearranged form, with 1 C–H bond broken and 1 N–H bond formed and 2 Mo–N bonds broken, that is about 24 kJ/mol lower. The values are for the intact form.", "ωB97M-V": 84.4, "PBE0-D3(BJ)": 92.7, "r²SCAN-D4": 124.0, "ωB97M(2)": 151.6}, {"member": "Mo(NEt2)5", "ωB97M-V": 75.8, "PBE0-D3(BJ)": 81.2, "r²SCAN-D4": 106.0, "ωB97M(2)": 108.2}, {"member": "Mo(NEt2)4", "ωB97M-V": 264.8, "PBE0-D3(BJ)": 250.6, "r²SCAN-D4": 245.3, "ωB97M(2)": 295.9}], "agreement": {"margin": 4.0, "all methods": {"on_each_member's_sign": {"agree": 3, "disagree": 0}, "on_each_pair's_order": {"agree": 3, "disagree": 0}}, "PBE0-D3(BJ) against ωB97M-V": {"on_each_member's_sign": {"agree": 3, "disagree": 0}, "on_each_pair's_order": {"agree": 3, "disagree": 0}, "mean_difference": -0.167, "mean_absolute_difference_as_percent_of_the_mean_size": 6.6, "mean_absolute_difference_in_changes_between_members_as_percent_of_their_mean_size": 11.9}, "r²SCAN-D4 against ωB97M-V": {"on_each_member's_sign": {"agree": 3, "disagree": 0}, "on_each_pair's_order": {"agree": 3, "disagree": 0}, "mean_difference": 16.8, "mean_absolute_difference_as_percent_of_the_mean_size": 21.0, "mean_absolute_difference_in_changes_between_members_as_percent_of_their_mean_size": 31.3}, "ωB97M(2) against ωB97M-V": {"on_each_member's_sign": {"agree": 3, "disagree": 0}, "on_each_pair's_order": {"agree": 3, "disagree": 0}, "mean_difference": 43.6, "mean_absolute_difference_as_percent_of_the_mean_size": 30.8, "mean_absolute_difference_in_changes_between_members_as_percent_of_their_mean_size": 19.1}}}, {"quantity": "the length of the bond that breaks, in Å", "methods_and_checks": ["Relaxed in PBE0-D3(BJ), in the DFT code. On 33 measured gas-phase bond lengths, PBE0-D3(BJ) is off by a mean of 0.009 Å (0.5%), and passes the marks that were set beforehand."], "members": [{"member": "Mo(NEt2)6", "PBE0-D3(BJ)": 2.051}, {"member": "Mo(NEt2)5", "PBE0-D3(BJ)": 2.047}, {"member": "Mo(NEt2)4", "PBE0-D3(BJ)": 1.936}]}]}